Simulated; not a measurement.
{"formula": "La2O2(SO4)", "space_group": "C2/c", "property": "sound speeds, the Debye temperature, and rough estimates of the thermal conductivity", "method": {"name": "Christoffel's equation for sound, starting from the crystal as relaxed in BEEF-vdW", "program": "VASP 6.6.1", "run_in": "BEEF-vdW", "by_quantity": ["Debye temperature, longitudinal speed of sound, transverse speed of sound: BEEF-vdW, from the elastic constants"], "in_general": "The elastic constants, from strained cells in the ground state's own method, give the speeds and the Debye temperature. Cahill's model gives the conductivity of a glass, and Slack's formula a rough one for the crystal, with no scattering calculated and the anharmonicity guessed from Poisson's ratio. In our test on 51 measured crystals, with r²SCAN's elastic constants, Slack's was typically off by a factor of 2.6, either way. The ground state's own program gives the stresses. Our own scripts fit the elastic constants to them, and apply the published formulas."}, "structure": {"cell": {"a": 14.526, "b": 4.34, "c": 8.496, "beta": 107.19}, "sites": [["La", "8f", 0.168, 0.0046, 0.0838], ["S", "4e", 0, 0.4393, 0.25], ["O", "8f", 0.0007, 0.2374, 0.3933], ["O", "8f", 0.0888, 0.3701, 0.7936], ["O", "8f", 0.2477, 0.4865, 0.6239]], "relaxed_in": "BEEF-vdW", "starting_structure": "a calculated one from the Materials Project"}, "values": {"longitudinal_sound_speed_of_a_polycrystal_in_km/s": 5.19, "shear_sound_speed_of_a_polycrystal_in_km/s": 2.62, "Debye_mean_of_the_sound_speeds_in_km/s": 2.92, "highest_sound_speed_in_any_direction_in_km/s": 5.49, "lowest_sound_speed_in_any_direction_in_km/s": 2.19, "acoustic_impedance_of_a_polycrystal_in_MRayl": 27.4, "Debye_temperature_from_the_elastic_constants_in_K": 358, "least_lattice_thermal_conductivity_at_300_K_by_Cahill's_model_in_W/(m_K)": 0.89, "lattice_thermal_conductivity_at_300_K_by_Slack's_formula_in_W/(m_K)": 1.9}, "notes_on_the_results": {"notes": ["Sound, from the elastic constants by VASP's BEEF-vdW: in a polycrystal 5.19 km/s lengthwise and 2.62 in shear, from a bulk modulus of 94.0 GPa, a shear modulus of 36.0 GPa and a density of 5.27 g/cm³. Its acoustic impedance is 27.4 MRayl.", "The three waves' speeds in km/s are 5.13, 2.57 and 2.25 along a; 5.17, 3.26 and 2.19 along b; 5.21, 3.26 and 2.67 along c. Over all directions they range from 2.19 to 5.49.", "Debye temperature: 358 K, from a mean speed of 2.92 km/s, which is over the single crystal's directions and weights the slowest waves most.", "Cahill's model gives 0.89 W/(m K) at 300 K for the conductivity that its lattice would have as a glass, which is roughly the least that it could have.", "Slack's formula gives 1.9 W/(m K) at 300 K, for 18 atoms in the primitive cell and a Grüneisen parameter of 1.98, which is only guessed from Poisson's ratio, 0.33. No scattering of phonons was calculated."]}, "run_times": {"this_calculation": ["The learned potential PET-OMat, finite-difference Hessian to precondition DFT's relaxation, 9 runs (18 atoms): 12 to 17 s each on 4 vCPUs (AMD EPYC), summing to 2.3 min.", "VASP, BEEF-vdW relaxation in a fixed cell for the elastic constants, 9 runs (18 atoms, 80 k-points): from 3.9 min (2 steps) to 15 min (5 steps) on 32 vCPUs, summing to 76 min.", "Together these used 41 vCPU-hours."]}}